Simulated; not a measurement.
{"formula": "Y2PdTe", "space_group": "Cmcm", "property": "orbital make-up of the electronic states", "method": {"name": "r²SCAN+rVV10, with Löwdin's projections of the states", "program": "our DFT code", "known_error": "In our tests on 61 crystals, our DFT code and VASP agreed within 0.05 eV on a centre and 1 point on a share nine times in ten, but another choice of orbitals often changes a share by 10 to 60% of itself, and typically moves a centre by 0.1 eV, or by 0.3 for an early metal's d and 0.7 for a metal's p."}, "notes": ["Our DFT code projects the states on free atoms' orbitals, made orthogonal by Löwdin's method, and our own script averages over energy, so counts and shares are approximate.", "A shell's centre is the mean energy of the middle 80% of its filled states, over all its element's atoms, and its marks are the means around their 10% and 90% points. Its count includes its share of the bonds, so a formally empty shell has one too.", "Energies are from the Fermi level, and states are counted down to −12 eV, or −17 for Y 4d, Te 5s and Te 5p. A shell may have gaps between its marks, so its centre is a mean and needn't be a level. Weight in a distant band can pull a mark far out, and the centre too.", "Densities of states are of both spins, and are converged to about 5%, except beside narrow peaks and in dips. Those at the Fermi level are averaged over about 0.1 eV, so beside a steep edge they take in its tail.", "The rest of the states lies in shells that aren't named, such as most elements' outer s, or in no orbital, as between the atoms. Most metals' empty p shells aren't projected on, so their neighbours' counts and shares take in part of that weight.", "The d shell of Y is wide enough to take in part of the neighbours' states, so its weight in the filled states and at the Fermi level can be too high.", "These states are calculated without spin–orbit coupling, which would split Te 5p."], "structure": {"cell": {"a": 4.001, "b": 22.852, "c": 4.495}, "sites": [["Y", "4c", 0, 0.0573, 0.25], ["Y", "4c", 0, 0.336, 0.25], ["Pd", "4c", 0, 0.4602, 0.25], ["Te", "4c", 0, 0.1944, 0.25]], "relaxed_in": "r²SCAN+rVV10", "starting_structure": "a calculated one from the Alexandria database"}, "values": {"filled_shells": {"Y 4d": {"electrons_per_atom": 2.0, "centre_eV": -2.49, "lower_mark_eV": -6.1, "upper_mark_eV": -0.2}, "Pd 4d": {"electrons_per_atom": 9.3, "centre_eV": -3.38, "lower_mark_eV": -4.1, "upper_mark_eV": -2.5}, "Te 5s": {"electrons_per_atom": 1.6, "centre_eV": -12.34, "lower_mark_eV": -12.9, "upper_mark_eV": -11.3}, "Te 5p": {"electrons_per_atom": 4.5, "centre_eV": -4.0, "lower_mark_eV": -5.4, "upper_mark_eV": -2.5}}, "states_at_the_fermi_level_per_eV_per_atom": 0.71, "mean_states_per_eV_per_atom_in_ranges_from_the_fermi_level": {"−1.5 to 0 eV": 0.36, "−0.3 to 0 eV": 0.71, "0 to 0.3 eV": 0.62, "0 to 1.5 eV": 0.74}, "shares_at_the_fermi_level_percent": {"Y 4d": 73, "Pd 4d": 6, "Te 5p": 4, "the rest": 17}, "states_at_the_fermi_level_per_eV_per_atom_of_its_element": {"Y 4d": 1.04, "Pd 4d": 0.16, "Te 5s": 0.007, "Te 5p": 0.12}}, "ground_state": {"method": "r²SCAN+rVV10", "program": "our DFT code", "energy_above_hull_meV_per_atom": 39, "magnetic_order": "none"}, "notes_on_the_results": {"notes": ["Within 1.5 eV of the Fermi level the density of states, per eV and atom and averaged over about 0.1 eV, is highest (1.12) at +1.35 eV. Within 1.5 eV of the Fermi level it is lowest (0.058) at −1.30 eV."]}, "run_times": {"this_property": ["Our DFT code, r²SCAN+rVV10 single point with density of states (8 atoms, 648 k-points, 4,335-point k-mesh for the density of states): 56 s on 16 vCPUs (AMD EPYC)."]}}